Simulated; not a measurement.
{"formula": "Zr2Fe", "space_group": "Pnma", "property": "plasma frequency and Fermi velocity", "method": {"name": "r²SCAN", "program": "The DFT code and BoltzTraP2 26.3.1", "known_error": "In our tests on 28 metals, its plasma frequencies missed the measured ones by 13% in the median and were mostly too high, most of all in the magnets Fe and FeSn, at 1.7 and 2.6 times the measured."}, "notes": ["BoltzTraP2 interpolated the bands from 400 irreducible k-points. The sums over the Fermi surface are at 300 K, without spin–orbit coupling. The plasma frequency is Drude's, unscreened. All electrons are taken to have one mean free path λ, which isn't calculated. Correlations that make electrons heavier are left out.", "These are the figures of the magnetic order that is given, and can change much with that order.", "The remaining notes are on the crystal's structure and ground state.", "r²SCAN puts the magnetic metals Cr, Fe and Co too low in energy beside many of their compounds, so one that has been made can seem unstable, most of all where that element is among its competing phases.", "r²SCAN can give a metal moments that are too large, or that the real one lacks, and can choose the wrong order."], "caution": "The crystal's structure or ground state is in some doubt; see the notes after the results.", "structure": {"cell": {"a": 6.452, "b": 4.391, "c": 8.069}, "sites": [["Zr", "4c", 0.0138, 0.25, 0.1782], ["Zr", "4c", 0.1556, 0.25, 0.5792], ["Fe", "4c", 0.2404, 0.25, 0.9041]], "relaxed_in": "r²SCAN", "starting_structure": "a calculated one from the Alexandria database"}, "values": {"plasma_frequency_eV": 2.26, "rms_fermi_velocity_1e5_m_per_s": 2.05, "resistivity_times_mean_free_path_1e-16_ohm_m2": 21.3, "lowest_plasma_frequency_eV": 1.68, "highest_plasma_frequency_eV": 2.52, "resistivity_times_mean_free_path_along_best_axis_1e-16_ohm_m2": 16.4, "resistivity_times_mean_free_path_along_worst_axis_1e-16_ohm_m2": 37.3}, "ground_state": {"method": "r²SCAN", "program": "dft", "energy_above_hull_meV_per_atom": 150, "magnetic_order": "antiferromagnetic"}, "notes_on_the_results": {"notes": ["The plasma frequency is 2.52 eV along c, 2.49 along b and 1.68 along a, with a root mean square of 2.26. On their own k-mesh, these sums have 0.89 states per eV and atom at the Fermi level.", "The resistivity times λ is 16.4 × 10⁻¹⁶ Ω m² along b, 18.9 along c and 37.3 along a, with a harmonic mean of 21.3.", "The remaining notes are on the crystal's structure and ground state.", "Another structure of this formula, a measured one (COD 1523794) in space group I4/mcm, lies 38 meV per atom below the crystal."]}, "run_times": {"this_property": ["r²SCAN single point with band energies, 5 runs (12 atoms, 360 k-points, spin-polarised): from 82 s (bands at 69 k-points) to 3.1 min (bands at 320 k-points) on 16 vCPUs (Intel Xeon), summing to 10 min.", "BoltzTraP2, band interpolation and Boltzmann transport, 3 runs (12 atoms, 20 bands): from 4 s (69 irreducible k-points) to 6 s (400 irreducible k-points) on 4 vCPUs (Intel Xeon), summing to 15 s.", "Together these used 2.7 vCPU-hours."]}}